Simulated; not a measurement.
{"formula": "In3GaSb4", "space_group": "P-43m", "property": "a calculation that gave no result", "of": {"calculation": "an absorption spectrum with spin–orbit coupling", "settings": {"gap": "HSE06", "wavelength": 589, "thickness": 500}}, "method": {"name": "an absorption spectrum with spin–orbit coupling, for the crystal as relaxed in r²SCAN+rVV10", "program": "dft"}, "notes": ["The remaining notes are on the crystal's structure and ground state.", "The ground state's two gaps alone don't show whether spin–orbit coupling has inverted the bands.", "With spin–orbit coupling a gap in r²SCAN+rVV10 is usually too narrow, unless the bands are inverted, so it needn't be nearer the real one than the gap without."], "caution": "The crystal's structure or ground state is in some doubt; see the notes after the results.", "structure": {"cell": {"a": 6.418}, "sites": [["In", "3c", 0, 0.5, 0.5], ["Ga", "1a", 0, 0, 0], ["Sb", "4e", 0.2409, 0.2409, 0.2409]], "relaxed_in": "r²SCAN+rVV10", "starting_structure": "an ordered model of a disordered alloy, made by putting other elements into a structure from the Materials Project or the Crystallography Open Database and relaxing it with the learned potential PET-OMat"}, "ground_state": {"method": "r²SCAN+rVV10", "program": "dft", "energy_above_hull_meV_per_atom": 12, "magnetic_order": "none"}, "notes_on_the_results": {"notes": ["With spin–orbit coupling r²SCAN's bands have no gap, against 0.12 eV without it, and a metal's spectrum with the coupling hasn't been set up here.", "The remaining notes are on the crystal's structure and ground state.", "Another structure of this formula, one from Alexandria in space group I-42m, lies 7 meV per atom below the crystal.", "In r²SCAN+rVV10, a gap as narrow as this crystal's is often half the real one, or less."]}, "run_times": {"this_calculation": ["r²SCAN single point, 2 runs (8 atoms): 6 s (32 k-points) and 8 s (128 k-points) on 4 vCPUs (AMD EPYC).", "r²SCAN single point with band energies, 3 runs (8 atoms, 5×5×5 k-mesh): from 5 s (bands at 2 k-points) to 9 s (bands at 36 k-points) on 4 vCPUs (AMD EPYC), summing to 20 s.", "r²SCAN+SOC single point with band energies (8 atoms, 54 k-points, with a search for the band edges over many further k-points): 10 s on 16 vCPUs (AMD EPYC).", "Together these used 4.9 vCPU-minutes."]}}